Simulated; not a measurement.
{"formula": "ZnO", "space_group": "P6_3mc", "property": "point defect", "of": {"defect": "C on Zn's site"}, "method": {"name": "HSE06 supercell at one k-point, with the atoms relaxed from where r²SCAN left them after a search in PBEsol, and corrected for its size, with r²SCAN's changes of energy in a larger supercell of 140 atoms", "program": "VASP 6.6.1, with our DFT code for the band gap and the permittivities, and pydefect 0.10.1 for the correction", "known_error": "This sort of defect wasn't checked systematically, but donors' levels deeper than 0.1 eV were 0.3 eV from measured ones on average, and anion vacancies' 0.5 eV; those tests had no larger supercell and no relaxation in the hybrid. This method failed a later check on impurities of many sorts, though it would have passed without the cases in Ge. It missed 11 of 52 measured levels, and we allowed at most a fifth. With each missed one put at a band edge, it was off by 17% of the gap on average, and a guess of mid-gap by 24%. That leaves out 54 more, which it hadn't settled or hadn't been run for. Of the 33 in hosts other than Ge it missed 2, and was off by 9%, against that guess's 24%."}, "notes": ["Charges from +2 to 0 were calculated, in a supercell of 72 atoms whose images lie 9.7 Å apart. There, at one mean-value k-point, away from Γ, VASP relaxed eleven defect structures with PBEsol, and then, with r²SCAN, the best at each charge that the defect held. A relaxation stops, often at its first step in the second functional, once it is predicted to gain under 4 meV more in the first or 8 meV in the second, and that gain is counted. One that runs out of steps may have up to 50 meV left. The size correction (after Kumagai and Oba) uses a static permittivity of 8.8 to 9.7 by axis.", "Only the nearest neighbours are listed, so longer bonds may be left out.", "The remaining notes are on the crystal's structure and ground state.", "The gap of an oxide of Zn, Cd, In or tetravalent Sn in r²SCAN is often half the real one."], "caution": "Some of these results are doubtful; see the notes after them.", "values": {"host_band_gap_eV": 2.53, "stable_charges": [2, 1, 0], "further_charges_may_be_stable": true, "transition_levels": [{"charges": "+2/+1", "above_valence_band_eV": 2.4, "below_conduction_band_eV": 0.13, "kind": "shallow donor"}, {"charges": "+1/0", "above_valence_band_eV": 2.49, "below_conduction_band_eV": 0.03, "kind": "shallow donor"}]}, "structure": {"cell": {"a": 3.235, "c": 5.212}, "sites": [["Zn", "2b", "1/3", "2/3", 0], ["O", "2b", "1/3", "2/3", 0.3795]], "relaxed_in": "r²SCAN", "starting_structure": "a measured one from the Crystallography Open Database"}, "ground_state": {"method": "r²SCAN", "program": "our DFT code", "energy_above_hull_meV_per_atom": 0, "magnetic_order": "none"}, "notes_on_the_results": {"notes": ["VASP then relaxed the perfect cell and two of the defect's structures in HSE06, on the same lattice. The perfect cell's atoms hardly moved. The valence-band top is the perfect cell's highest level, moved by r²SCAN's step from its k-point to the true top, and the gap of 2.5 eV is HSE06's by our DFT code.", "With r²SCAN, VASP also relaxed the states that are stable or nearly so in a larger supercell, of 140 atoms whose images lie 12.4 Å apart, and corrected them likewise. That changed their energies by −0.03 eV at +2. HSE06 wasn't run in that cell, and its energies at those charges are given the same changes.", "As the Fermi level rises through the gap, the defect's charge goes from +2 to +1, then 0. (+2/+1) is shallow: no deeper state of its electron was found, and a hydrogen-like model with a calculated band mass of 0.2 free-electron masses binds it by roughly 0.13 eV. (+1/0) is shallow: no deeper state of its electron was found, and a hydrogen-like model with a calculated band mass of 0.2 free-electron masses binds it by roughly 0.034 eV. No negative state was found to be stable in the gap.", "Counting from the valence-band top, the study from r²SCAN's energies, in the same gap, has (+2/+1) shallow, about 0.13 eV from the conduction-band bottom by a hydrogen-like model; (+1/0) shallow, about 0.034 eV from the conduction-band bottom by a hydrogen-like model.", "At a charge of +2, it has 3 O at 1.31 Å, where Zn had 4 O at 1.97 Å (of which 1 O is now 2.60 Å away), and lies 0.6 Å off the site.", "In HSE06 some of the charge is in a band at a charge of +1, so that state is left out.", "The defect's own relaxation in HSE06 gained 0.02 eV at +2.", "No run was made at a negative charge, since the search stops where PBEsol shows no level of the defect's own for more electrons, so such a state isn't ruled out.", "These further numbers aren't settled. A state at a charge of +1 isn't counted, since some of the charge is in a band. If it is counted, then by HSE06's own states, at +2 and +1, (+2/+1) lies 0.02 eV below the conduction-band bottom. The energy of so spread an electron depends on the cell. At its one k-point, the perfect crystal's lowest empty level lies 0.88 eV above the conduction-band bottom, and the electron gains up to 0.15 eV by exchange with itself.", "A shallow level's depth isn't the hybrid's own, since the model takes its mass and permittivity from the study in r²SCAN. HSE06 often makes so wide a gap too narrow, by a few tenths of an eV or, in the widest, by over 2 eV, so levels may lie further from one edge or both than is given, and one just inside the true gap may be missed.", "The functionals r²SCAN and HSE06 agree that this defect can turn positive (a donor level), and that it is stable at a charge of +2, +1 and 0. A level counts here however deep it is, and needn't dope the crystal. Further charges may be stable in each. The defect has no settled list of charges in DD-RSH-CAM. Of the levels that can be compared, (+2/+1) differs most: r²SCAN and HSE06 make it shallow by the same hydrogen-like model, and differ by under 1% of the gap. Levels that aren't settled in DD-RSH-CAM are left out of this comparison, and the functionals may differ more on those. These results aren't independent: each hybrid starts from r²SCAN's structures and spins and tries no other charge, and r²SCAN takes HSE06's band edges.", "Across a series of dopants on Zn's site in this crystal, r²SCAN and HSE06 mostly agree on the trend of the levels that both give as values. Among 14 dopants, 63 pairs of those levels have the same charges and lie at least 5% of the gap apart in some functional, and both put 62 of these pairs in the same order. That leaves out any level that one of them doesn't settle, on which they may agree less. On whether a dopant can turn positive, negative, both or neither anywhere in the gap, they agree for 13 of the 13 whose stable charges both give. DD-RSH-CAM has too few of those levels to be compared."]}, "run_times": {"this_property": ["Our DFT code, r²SCAN single point (4 atoms, 245 k-points): 4 s on 4 vCPUs (Intel Xeon Platinum 8488C).", "Our DFT code, HSE06 single point with band energies (4 atoms, 405 k-points, bands at 1 k-point): 16 s on 16 vCPUs (AMD EPYC).", "Our DFT code, r²SCAN single point with band energies (4 atoms, 486 k-points, bands at 4 k-points): 6 s on 4 vCPUs (Intel Xeon Platinum 8488C).", "Our DFT code, r²SCAN DFPT Γ-point phonons, permittivity and Born charges with their ground state (4 atoms, 600 k-points, further k-points of its own for the field's response): 44 s on 4 vCPUs (Intel Xeon).", "pydefect, finite-size charge corrections, 10 runs: 2 to 4 s each on 4 vCPUs, summing to 22 s.", "Its runs, timed or not, include those on the perfect crystal, and the semilocal search for the defect's structures."]}}